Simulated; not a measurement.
{"formula": "Ho2Ni2In", "space_group": "Cmmm", "property": "electric field gradients and quadrupole couplings", "method": {"name": "r²SCAN", "program": "our DFT code", "known_error": "In our tests on 74 crystals, 83 quadrupole couplings of various elements lay typically 10% from the measured ones, and within 25% four times in five, though small ones can be far off."}, "notes": ["The gradients are for atoms at rest. Vzz is the tensor's principal value of largest size. A coupling is the size of eQVzz/h, for the isotope's tabulated quadrupole moment Q (Stone, IAEA, INDC(NDS)-0833, 2021).", "Spin–orbit coupling is left out, which can move the gradients at and beside In. In our tests it moved some heavy elements' by next to nothing, and Bi's in Bi₂Se₃ by over half.", "The gradient at Ni is less sure than the known error says. In our repeats of gradients over 0.3 × 10²¹ V/m² that passed our other checks, our DFT code's and VASP's sizes differed by over a quarter at 17 of 48 sites of Ni and 12 of 44 of Ir, against 4% of all others.", "In our tests on five metals of lanthanides with 4f in the core, each relaxed in both codes, our DFT code's and VASP's gradients at atoms other than the lanthanide and Pt differed by up to a quarter, and small ones and their asymmetries by more.", "Any hyperfine field from the 4f moments of Ho is left out.", "The remaining notes are on the crystal's structure and ground state.", "Ho is calculated as trivalent, with its 4f electrons held in the core, so their moment and levels are left out. Its PAW file is pslibrary's, regenerated with an added f projector that was set by agreement with VASP."], "caution": "Some of these results are doubtful; see the notes after them.", "structure": {"cell": {"a": 3.867, "b": 14.139, "c": 3.619}, "sites": [["Ho", "4i", 0, 0.1387, 0], ["Ni", "4j", 0, 0.3005, 0.5], ["In", "2c", 0.5, 0, 0.5]], "relaxed_in": "r²SCAN", "starting_structure": "a calculated one from the Materials Project"}, "values": {"sites": {"Ho": {"Vzz_1e21_V_per_m2": null}, "Ni": {"Vzz_1e21_V_per_m2": 5.56, "asymmetry": 0.58, "isotope": "61Ni", "quadrupole_coupling_size_MHz": 21.8, "highest_NQR_line_MHz": 11.5}, "In": {"Vzz_1e21_V_per_m2": -13.0, "asymmetry": 0.24, "Vzz_axis": "along b (towards a neighbouring Ni)", "isotope": "115In", "quadrupole_coupling_size_MHz": 242, "highest_NQR_line_MHz": 40.1}}}, "ground_state": {"method": "r²SCAN", "program": "our DFT code", "energy_above_hull_meV_per_atom": 0, "magnetic_order_without_4f_moments": "none"}, "notes_on_the_results": {"notes": ["In 10²¹ V/m², Vzz comes out as −3.32 (asymmetry 0.30) at Ho. That isn't given as a value, since the 4f electrons are frozen as a round shell, which leaves out their own gradient.", "By Löwdin's projections, In's p orbital along the axis of Vzz holds 0.91 electrons, and the two across it 0.76 each on average. These counts move charge from anions to cations, so they compare only between sites with like neighbours, and to about 0.03 electron. In our tests an imbalance of under 0.2 electron followed the gradient poorly.", "At Ni, a coarser mesh of k-points may change the gradient by up to a quarter, or by 0.04 × 10²¹ V/m² where it is small.", "The remaining notes are on the crystal's structure and ground state.", "Learned potentials relaxed some other structures of this formula and put them higher, and DFT didn't calculate them, so one may still be lower."]}, "run_times": {"this_property": ["Our DFT code, r²SCAN single point with electric field gradients (5 atoms, 4,116 k-points): 18 s on 16 vCPUs (AMD EPYC).", "Our DFT code, r²SCAN single point with electric field gradients (5 atoms, 1,872 k-points): 23 s on 4 vCPUs (AMD EPYC).", "Our DFT code, r²SCAN single point (5 atoms, 896 k-points): 26 s on 4 vCPUs (AMD EPYC).", "Together these used 8.1 vCPU-minutes."]}}